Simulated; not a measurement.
{"formula": "V3OF11", "space_group": "P2_1", "property": "magnetic ground state among collinear orders", "method": {"name": "r²SCAN+U+rVV10 (U = 1 eV on V)", "program": "dft", "known_error": "On oxides and halides with a U in our tests, it told rightly whether a magnet has a net moment or is an antiferromagnet in 158 of 184, missed measured ordered moments by 0.3 μB on average, and gave an order to 10 of 11 that really have none. Its competing phases and elements may have used any of our builds. Put on one zero, their energies agreed within 0.13 meV per atom in nine of ten, but about one magnetic run in fifty ended in another state."}, "notes": ["The moments are spins alone, and a site's is that within a sphere whose radius is about 0.4 of its atom's shortest bond.", "A label such as V1 counts that element's sites, in the structure's order.", "In our tests on five chlorides and bromides, the gap in r²SCAN with a U was up to 1.5 eV too narrow. We have tested no fluoride, whose gap may be several eV too narrow.", "A U can give moments to a compound with one d electron that really has none, as it does the metal SrVO₃, and VO₂, whose ions really pair."], "caution": "Some of these results are doubtful; see the notes after them.", "structure": {"cell": {"a": 5.346, "b": 4.957, "c": 13.858, "beta": 98.51}, "sites": [["V", "2a", 0.0287, 0, 0.1619], ["V", "2a", 0.25, 0.4674, 0.5001], ["V", "2a", 0.4418, 0.986, 0.8317], ["O", "2a", 0.2281, 0.6666, 0.8677], ["F", "2a", 0.0675, 0.8424, 0.0531], ["F", "2a", 0.0664, 0.7767, 0.5344], ["F", "2a", 0.1123, 0.0848, 0.2836], ["F", "2a", 0.1197, 0.1803, 0.7987], ["F", "2a", 0.2266, 0.582, 0.3813], ["F", "2a", 0.2509, 0.2829, 0.1326], ["F", "2a", 0.2694, 0.3404, 0.6171], ["F", "2a", 0.3878, 0.7816, 0.2016], ["F", "2a", 0.3921, 0.8401, 0.7172], ["F", "2a", 0.4364, 0.1561, 0.4657], ["F", "2a", 0.4398, 0.0795, 0.9518]], "relaxed_in": "r²SCAN+U+rVV10 (U = 1 eV on V)", "starting_structure": "a calculated one from the Materials Project"}, "values": {"magnetic_order": "antiferromagnetic", "kind_of_order_is_decided_in_this_method": false, "net_moment_μB_per_formula_unit": 0.0, "site_moments_μB": {"V1": [0.04, -0.04], "V2": [0.75, -0.75], "V3": [0.74, -0.74], "F5": [0.04, -0.04], "F7": [0.04, -0.04], "F9": [0.04, -0.04], "F11": [0.04, -0.04]}, "list_of_orders": [{"order": "spins opposed in all of the V2–V2 pairs at 3.64 Å, all of the V2–V3 pairs at 5.11 Å, none at 5.15 Å and none of the V3–V3 pairs at 5.24 Å", "energy_meV_per_magnetic_atom": -3.0}, {"order": "the ground state's order (spins opposed in all of the V2–V2 pairs at 3.64 Å, all of the V2–V3 pairs at 5.11 Å, none at 5.15 Å and all of the V3–V3 pairs at 5.24 Å)", "energy_meV_per_magnetic_atom": -3.0}, {"order": "spins opposed in all of the V2–V2 pairs at 3.64 Å, half of the V2–V3 pairs at 5.11 Å, half at 5.15 Å and none of the V3–V3 pairs at 5.24 Å", "energy_meV_per_magnetic_atom": -3.0}, {"order": "parallel spins", "energy_meV_per_magnetic_atom": 0}]}, "ground_state": {"method": "r²SCAN+U+rVV10", "program": "dft", "energy_above_hull_meV_per_atom": 13}, "notes_on_the_results": {"notes": ["By their coarse meshes of k-points, the list's energies can be several meV off.", "Another structure of this formula, one from the Materials Project in space group Pc, lies 7 meV per atom below the crystal.", "The magnetic order is undecided, since the lowest states are too close to rank with confidence. One of them has a net moment of 1.0 μB per formula unit, and the values are for another. Spins are opposed in all of the V2–V2 pairs at 3.65 Å and in none at 4.96 Å. The pairs that F bridges at over 140° are V–F–V at 3.65 Å (142°), all opposed.", "This is the lowest state found from 19 collinear starts. The list's distances and energies, per magnetic atom, are from rougher runs with fewer k-points, on the structure relaxed from parallel spins. With the two compared states relaxed and with the full k-points, this state lies 3.3 meV per magnetic atom below parallel spins. The list leaves out further states, from −3.0 up. The atoms that count as magnetic here are 2/3 of the V.", "The electrons with a U may settle in several states, and this is the lowest that a search found in this cell."]}}